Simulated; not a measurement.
{"formula": "Ba3Au4Si4", "space_group": "C2/m", "property": "electric field gradients and quadrupole couplings", "method": {"name": "r²SCAN", "program": "dft", "known_error": "These runs use's own PAW data, which differ from the ground state's."}, "notes": ["The gradients are for atoms at rest. Vzz is the tensor's principal value of largest size. A coupling is the size of eQVzz/h, for the isotope's tabulated quadrupole moment Q (Stone, IAEA, INDC(NDS)-0833, 2021). A site's number counts its element's sites in the structure's order.", "Spin–orbit coupling is left out, which can move the gradients at and beside Au. In our tests it moved some heavy elements' by next to nothing, and Bi's in Bi₂Se₃ by over half."], "caution": "Some of these results are doubtful; see the notes after them.", "structure": {"cell": {"a": 25.471, "b": 4.461, "c": 4.812, "beta": 100.89}, "sites": [["Ba", "2a", 0, 0, 0], ["Ba", "4i", 0.352, 0, 0.8501], ["Au", "4i", 0.098, 0, 0.594], ["Au", "4i", 0.2514, 0, 0.2239], ["Si", "4i", 0.2001, 0, 0.6792], ["Si", "4i", 0.4525, 0, 0.4497]], "relaxed_in": "r²SCAN", "starting_structure": "a calculated one from the Alexandria database"}, "values": {"sites": {"Ba1": {"Vzz_1e21_V_per_m2": -7.65, "asymmetry": 0.66, "isotope": "137Ba", "quadrupole_coupling_size_MHz": 43.7, "highest_NQR_line_MHz": 23.4}, "Ba2": {"Vzz_1e21_V_per_m2": -5.31, "asymmetry": 0.8, "isotope": "137Ba", "quadrupole_coupling_size_MHz": 30.3, "highest_NQR_line_MHz": 16.7}, "Au1": {"Vzz_1e21_V_per_m2": 41.1, "asymmetry": 0.12, "Vzz_axis": "along c", "isotope": "197Au", "quadrupole_coupling_size_MHz": 544, "highest_NQR_line_MHz": 272}, "Au2": {"Vzz_1e21_V_per_m2": -6.81, "asymmetry": 0.9, "Vzz_axis": "along b", "isotope": "197Au", "quadrupole_coupling_size_MHz": 90.1, "highest_NQR_line_MHz": 50.7}, "Si1": {"Vzz_1e21_V_per_m2": 1.21, "asymmetry": 0.17}, "Si2": {"Vzz_1e21_V_per_m2": -0.98, "asymmetry": 0.18}}}, "ground_state": {"method": "r²SCAN", "program": "dft", "energy_above_hull_meV_per_atom": 55, "magnetic_order": "none"}, "notes_on_the_results": {"notes": ["By Löwdin's projections in the DFT code, Au1's d orbitals hold 9.59 electrons, and dxy + dx²−y² − (dxz + dyz)/2 − dz² is −0.06, with z along the axis of Vzz; Au2's d orbitals hold 9.58 electrons, and dxy + dx²−y² − (dxz + dyz)/2 − dz² is +0.03, with z along the axis of Vzz. These counts move charge from anions to cations, so they compare only between sites with like neighbours, and to about 0.03 electron. A positive imbalance makes Vzz more positive, but uneven p orbitals, which aren't counted, often outweigh it.", "The gradient at Au1 and Au2 is less sure than the known error says. Those of linear gold(I) were 11 to 38% too small, and those of square-planar gold(III) up to 1.9 mm/s off, most of all where the measured one is near zero.", "At Ba1, Ba2, Si1 and Si2, a coarser mesh of k-points may change the gradient by up to a quarter, or by 0.04 × 10²¹ V/m² where it is small.", "Where the asymmetry is near 1, Vzz's sign and axis say little."]}, "run_times": {"this_property": ["r²SCAN single point with electric field gradients (11 atoms, 720 k-points): 48 s on 4 vCPUs (Intel Xeon).", "r²SCAN single point with electric field gradients on a coarser k-mesh as a check (11 atoms, 400 k-points): 81 s on 4 vCPUs (Intel Xeon).", "r²SCAN single point (11 atoms, 400 k-points): 13 s on 16 vCPUs (AMD EPYC).", "Together these used 12 vCPU-minutes."]}}